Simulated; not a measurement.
{"series": "Ions by the loss of Br from IrBr(CO)ₙ, in the gas", "what_changes": "the number of CO ligands, n", "about": "These values are gathered from the members' own records, and the series may have further members that aren't given here. A pair of members is compared in the methods that have both. The methods disagree on it if two put it in opposite orders, each by more than any stated margin, and it's otherwise too close to tell if one is within that margin. Signs are counted likewise. A percentage is null where the mean size is within the margin. Agreement between methods doesn't show that they're right.", "quantities": [{"quantity": "the threshold at 0 K of dissociative attachment, with the electron on what is lost, in eV", "methods_and_checks": ["A threshold is the least energy that an electron has to bring for the parts at rest, with no barrier or resonance calculated, and a negative one means that the step gives out energy. Single points in PySCF, in a triple-zeta basis with diffuse functions (quadruple zeta for CCSD(T)), on ωB97X-D3(BJ) structures, with a shared spin–orbit shift and, unless the value is vertical, zero-point energy. A member may never have been made. Each ion has the lowest form that any start reached. Other isomers weren't searched for, and may lie lower. Thresholds of attachment aren't checked against measurements."], "members": [{"member": "e⁻ + IrBr → Ir + Br⁻", "ωB97M-V": -0.18, "PBE0-D3(BJ)": -0.23, "r²SCAN-D4": -0.09, "B2GP-PLYP-D3(BJ)": -0.21, "CCSD(T)": -0.27}, {"member": "e⁻ + IrBr(CO) → Ir(CO) + Br⁻", "ωB97M-V": -0.34, "PBE0-D3(BJ)": -0.28, "r²SCAN-D4": -0.33, "B2GP-PLYP-D3(BJ)": -0.47, "CCSD(T)": -0.5}, {"member": "e⁻ + IrBr(CO)2 → Ir(CO)2 + Br⁻", "ωB97M-V": -0.06, "PBE0-D3(BJ)": 0.22, "r²SCAN-D4": 0.34, "B2GP-PLYP-D3(BJ)": 0.26, "CCSD(T)": 0.15}, {"member": "e⁻ + IrBr(CO)3 → Ir(CO)3 + Br⁻", "ωB97M-V": 0.25, "PBE0-D3(BJ)": 0.21, "r²SCAN-D4": 0.13, "B2GP-PLYP-D3(BJ)": 0.31, "CCSD(T)": 0.28}], "agreement": {"margin": 0.05, "all methods": {"on_each_member's_sign": {"agree": 3, "disagree": 1}, "on_each_pair's_order": {"agree": 4, "disagree": 1, "too_close_to_tell": 1}}, "PBE0-D3(BJ) against ωB97M-V": {"on_each_member's_sign": {"agree": 3, "disagree": 1}, "on_each_pair's_order": {"agree": 4, "disagree": 0, "too_close_to_tell": 2}, "mean_difference": 0.0625, "mean_absolute_difference_as_percent_of_the_mean_size": 51.8, "mean_absolute_difference_in_changes_between_members_as_percent_of_their_mean_size": 57.7}, "r²SCAN-D4 against ωB97M-V": {"on_each_member's_sign": {"agree": 3, "disagree": 1}, "on_each_pair's_order": {"agree": 5, "disagree": 1}, "mean_difference": 0.095, "mean_absolute_difference_as_percent_of_the_mean_size": 74.7, "mean_absolute_difference_in_changes_between_members_as_percent_of_their_mean_size": 86.8}, "B2GP-PLYP-D3(BJ) against ωB97M-V": {"on_each_member's_sign": {"agree": 3, "disagree": 1}, "on_each_pair's_order": {"agree": 5, "disagree": 0, "too_close_to_tell": 1}, "mean_difference": 0.055, "mean_absolute_difference_as_percent_of_the_mean_size": 65.1, "mean_absolute_difference_in_changes_between_members_as_percent_of_their_mean_size": 76.2}, "CCSD(T) against ωB97M-V": {"on_each_member's_sign": {"agree": 3, "disagree": 1}, "on_each_pair's_order": {"agree": 6, "disagree": 0}, "mean_difference": -0.0025, "mean_absolute_difference_as_percent_of_the_mean_size": 59.0, "mean_absolute_difference_in_changes_between_members_as_percent_of_their_mean_size": 65.1}}}, {"quantity": "the threshold at 0 K of dissociative ionisation, in eV", "methods_and_checks": ["A threshold is the least energy that an electron has to bring for the parts at rest, with no barrier or resonance calculated, and a negative one means that the step gives out energy. Single points in PySCF, in a triple-zeta basis with diffuse functions (quadruple zeta for CCSD(T)), on ωB97X-D3(BJ) structures, with a shared spin–orbit shift and, unless the value is vertical, zero-point energy. A member may never have been made. Each ion has the lowest form that any start reached. Other isomers weren't searched for, and may lie lower. The check that follows covers only the members that are marked as within it. On 16 measured thresholds of dissociative ionisation (of halomethanes, three hydrides and three carbonyls), ωB97M-V is off by a mean of 0.25 eV (2.1%), which passes the limit of 3% that was set beforehand, as do its trends."], "members": [{"member": "e⁻ + IrBr → Ir⁺ + Br + 2 e⁻", "note": "The methods disagree on the spin of Ir⁺: the triplet is lower in ωB97M-V, by up to 0.13 eV. The relaxed Ir⁺ is taken as the quintet in every method. The spin–orbit shift, which is only rough for a transition metal's ions, is 0.10 eV for this value.", "ωB97M-V": 11.91, "PBE0-D3(BJ)": 11.89, "r²SCAN-D4": 12.08, "B2GP-PLYP-D3(BJ)": 11.83, "CCSD(T)": 11.66}, {"member": "e⁻ + IrBr(CO) → Ir(CO)⁺ + Br + 2 e⁻", "ωB97M-V": 11.3, "PBE0-D3(BJ)": 11.55, "r²SCAN-D4": 11.73, "B2GP-PLYP-D3(BJ)": 11.52, "CCSD(T)": 11.44}, {"member": "e⁻ + IrBr(CO)2 → Ir(CO)2⁺ + Br + 2 e⁻", "note": "The triplet of Ir(CO)2⁺ lies too close to its singlet to be sure of its spin.", "ωB97M-V": 11.65, "PBE0-D3(BJ)": 11.94, "r²SCAN-D4": 12.17, "B2GP-PLYP-D3(BJ)": 12.02, "CCSD(T)": 11.85}, {"member": "e⁻ + IrBr(CO)3 → Ir(CO)3⁺ + Br + 2 e⁻", "ωB97M-V": 11.02, "PBE0-D3(BJ)": 11.24, "r²SCAN-D4": 11.41, "B2GP-PLYP-D3(BJ)": 11.29, "CCSD(T)": 11.14}], "agreement": {"margin": 0.05, "all methods": {"on_each_member's_sign": {"agree": 4, "disagree": 0}, "on_each_pair's_order": {"agree": 5, "disagree": 1}}, "PBE0-D3(BJ) against ωB97M-V": {"on_each_member's_sign": {"agree": 4, "disagree": 0}, "on_each_pair's_order": {"agree": 5, "disagree": 0, "too_close_to_tell": 1}, "mean_difference": 0.185, "mean_absolute_difference_as_percent_of_the_mean_size": 1.7, "mean_absolute_difference_in_changes_between_members_as_percent_of_their_mean_size": 31.8}, "r²SCAN-D4 against ωB97M-V": {"on_each_member's_sign": {"agree": 4, "disagree": 0}, "on_each_pair's_order": {"agree": 5, "disagree": 1}, "mean_difference": 0.377, "mean_absolute_difference_as_percent_of_the_mean_size": 3.3, "mean_absolute_difference_in_changes_between_members_as_percent_of_their_mean_size": 36.1}, "B2GP-PLYP-D3(BJ) against ωB97M-V": {"on_each_member's_sign": {"agree": 4, "disagree": 0}, "on_each_pair's_order": {"agree": 5, "disagree": 1}, "mean_difference": 0.195, "mean_absolute_difference_as_percent_of_the_mean_size": 2.0, "mean_absolute_difference_in_changes_between_members_as_percent_of_their_mean_size": 46.4}, "CCSD(T) against ωB97M-V": {"on_each_member's_sign": {"agree": 4, "disagree": 0}, "on_each_pair's_order": {"agree": 5, "disagree": 1}, "mean_difference": 0.0525, "mean_absolute_difference_as_percent_of_the_mean_size": 1.5, "mean_absolute_difference_in_changes_between_members_as_percent_of_their_mean_size": 45.4}}}, {"quantity": "the threshold at 0 K of dissociative attachment, with the electron on what remains, in eV", "methods_and_checks": ["A threshold is the least energy that an electron has to bring for the parts at rest, with no barrier or resonance calculated, and a negative one means that the step gives out energy. Single points in PySCF, in a triple-zeta basis with diffuse functions (quadruple zeta for CCSD(T)), on ωB97X-D3(BJ) structures, with a shared spin–orbit shift and, unless the value is vertical, zero-point energy. A member may never have been made. Each ion has the lowest form that any start reached. Other isomers weren't searched for, and may lie lower. Thresholds of attachment aren't checked against measurements."], "members": [{"member": "e⁻ + IrBr → Ir⁻ + Br", "ωB97M-V": 1.65, "PBE0-D3(BJ)": 1.62, "r²SCAN-D4": 1.65, "B2GP-PLYP-D3(BJ)": 1.52, "CCSD(T)": 1.33}, {"member": "e⁻ + IrBr(CO) → Ir(CO)⁻ + Br", "note": "ωB97M-V is 0.68 eV from CCSD(T) for this value, so the main value is unsure.", "ωB97M-V": 2.0, "PBE0-D3(BJ)": 1.8, "r²SCAN-D4": 1.72, "B2GP-PLYP-D3(BJ)": 1.28, "CCSD(T)": 1.32}, {"member": "e⁻ + IrBr(CO)2 → Ir(CO)2⁻ + Br", "ωB97M-V": 1.54, "PBE0-D3(BJ)": 1.45, "r²SCAN-D4": 1.41, "B2GP-PLYP-D3(BJ)": 1.12, "CCSD(T)": 1.26}, {"member": "e⁻ + IrBr(CO)3 → Ir(CO)3⁻ + Br", "ωB97M-V": 1.05, "PBE0-D3(BJ)": 0.89, "r²SCAN-D4": 0.74, "B2GP-PLYP-D3(BJ)": 0.76, "CCSD(T)": 0.93}], "agreement": {"margin": 0.05, "all methods": {"on_each_member's_sign": {"agree": 4, "disagree": 0}, "on_each_pair's_order": {"agree": 5, "disagree": 1}}, "PBE0-D3(BJ) against ωB97M-V": {"on_each_member's_sign": {"agree": 4, "disagree": 0}, "on_each_pair's_order": {"agree": 6, "disagree": 0}, "mean_difference": -0.12, "mean_absolute_difference_as_percent_of_the_mean_size": 7.7, "mean_absolute_difference_in_changes_between_members_as_percent_of_their_mean_size": 19.6}, "r²SCAN-D4 against ωB97M-V": {"on_each_member's_sign": {"agree": 4, "disagree": 0}, "on_each_pair's_order": {"agree": 6, "disagree": 0}, "mean_difference": -0.18, "mean_absolute_difference_as_percent_of_the_mean_size": 11.5, "mean_absolute_difference_in_changes_between_members_as_percent_of_their_mean_size": 36.5}, "B2GP-PLYP-D3(BJ) against ωB97M-V": {"on_each_member's_sign": {"agree": 4, "disagree": 0}, "on_each_pair's_order": {"agree": 5, "disagree": 1}, "mean_difference": -0.39, "mean_absolute_difference_as_percent_of_the_mean_size": 25.0, "mean_absolute_difference_in_changes_between_members_as_percent_of_their_mean_size": 64.2}, "CCSD(T) against ωB97M-V": {"on_each_member's_sign": {"agree": 4, "disagree": 0}, "on_each_pair's_order": {"agree": 5, "disagree": 0, "too_close_to_tell": 1}, "mean_difference": -0.35, "mean_absolute_difference_as_percent_of_the_mean_size": 22.4, "mean_absolute_difference_in_changes_between_members_as_percent_of_their_mean_size": 58.1}}}]}